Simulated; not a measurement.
{"formula": "La12SnGe4S28", "space_group": "P1", "property": "spin–orbit splittings at the band edges", "method": {"name": "r²SCAN with spin–orbit coupling", "program": "dft", "known_error": "In our tests on 11 semiconductors with no atom heavier than tellurium, r²SCAN's split-off energies were typically 5% under the measured ones (in Carrier and Wei, arXiv:cond-mat/0403409), while its gaps are usually too narrow, and its spin splittings have had only one test against measurement (Sakano et al., arXiv:1205.3005)."}, "notes": ["The bands, and so the gap, were made self-consistent with spin–orbit coupling, with no atom moved.", "But for a few atoms, the crystal's cell is nearly 2 copies of a smaller one. The smaller cell's bands and phonon branches are folded into this one's zone, so a gap may be direct, or a state or mode lie at Γ, only by that folding.", "Coordinates of k are in the reciprocal axes of the conventional cell.", "The remaining notes are on the crystal's structure and ground state.", "The gap in r²SCAN is typically 20 to 30% too narrow, by our tests."], "values": {"r²SCAN_gap_without_the_coupling_eV": 1.8, "r²SCAN_gap_with_the_coupling_eV": 1.8, "valence_top_at": "near k = (0.04, 0.21, −0.5)", "conduction_bottom_at": "zone-boundary point k = (0, 0, 0.5)", "valence_spin_splitting_meV": 6, "valence_spin_splitting_coefficient_α_eV_Å": "under 0.05", "conduction_spin_splitting_meV": 0, "conduction_spin_splitting_coefficient_α_eV_Å": "under 0.05"}, "structure": {"cell": {"a": 10.39, "b": 11.766, "c": 11.932, "alpha": 119.5, "beta": 115.82, "gamma": 90.01}, "sites": [["La", "1a", 0, 0, 0], ["La", "1a", 0.008, 0.4937, 0.0226], ["La", "1a", 0.247, 0.6051, 0.7129], ["La", "1a", 0.2639, 0.099, 0.7378], ["La", "1a", 0.3536, 0.3717, 0.2502], ["La", "1a", 0.3641, 0.8495, 0.2355], ["La", "1a", 0.4748, 0.7794, 0.5913], ["La", "1a", 0.4961, 0.3056, 0.6118], ["La", "1a", 0.7628, 0.7997, 0.1346], ["La", "1a", 0.7839, 0.3177, 0.1437], ["La", "1a", 0.8926, 0.2478, 0.4988], ["La", "1a", 0.9014, 0.7273, 0.4876], ["Sn", "1a", 0.1304, 0.0617, 0.3689], ["Ge", "1a", 0.461, 0.4621, 0.0342], ["Ge", "1a", 0.4643, 0.9663, 0.0372], ["Ge", "1a", 0.7893, 0.0478, 0.696], ["Ge", "1a", 0.8018, 0.5544, 0.7063], ["S", "1a", 0.0129, 0.0092, 0.7671], ["S", "1a", 0.0264, 0.5206, 0.792], ["S", "1a", 0.0362, 0.2956, 0.1024], ["S", "1a", 0.0428, 0.8266, 0.1298], ["S", "1a", 0.2125, 0.2973, 0.6109], ["S", "1a", 0.2205, 0.8123, 0.6296], ["S", "1a", 0.2363, 0.3467, 0.9524], ["S", "1a", 0.2391, 0.8533, 0.9581], ["S", "1a", 0.2887, 0.1362, 0.2869], ["S", "1a", 0.2976, 0.6352, 0.2755], ["S", "1a", 0.3698, 0.0207, 0.5212], ["S", "1a", 0.3922, 0.5184, 0.5429], ["S", "1a", 0.4553, 0.6423, 0.0223], ["S", "1a", 0.4702, 0.1573, 0.049], ["S", "1a", 0.5416, 0.3155, 0.8894], ["S", "1a", 0.545, 0.8206, 0.8936], ["S", "1a", 0.605, 0.5009, 0.2585], ["S", "1a", 0.6089, 0.0032, 0.2625], ["S", "1a", 0.6498, 0.3673, 0.4816], ["S", "1a", 0.6494, 0.8598, 0.4727], ["S", "1a", 0.7054, 0.0434, 0.8375], ["S", "1a", 0.7301, 0.5544, 0.8574], ["S", "1a", 0.7947, 0.2366, 0.7024], ["S", "1a", 0.7958, 0.7363, 0.7005], ["S", "1a", 0.8672, 0.5966, 0.1986], ["S", "1a", 0.8877, 0.0976, 0.2103], ["S", "1a", 0.9558, 0.476, 0.4604], ["S", "1a", 0.9787, 0.9885, 0.4561]], "relaxed_in": "r²SCAN", "starting_structure": "a guess, made by putting other elements into another crystal's structure, and relaxing or resizing it with learned potentials"}, "ground_state": {"method": "r²SCAN", "program": "dft", "energy_above_hull_meV_per_atom": 0, "magnetic_order": "none"}, "notes_on_the_results": {"notes": ["Without the coupling, neither edge is a threefold level that lies clear of the other bands, so no split-off energy is given.", "Spins at the valence edge: the band's two branches lie 6.2 meV apart. The edge lies 0.144 Å⁻¹ from the zone-boundary point k = (0, 0, 0.5), where time reversal makes them meet, and 2.9 meV higher than the band there. Near that point they have no splitting that is linear in k, or one with a coefficient under 0.05 eV Å. The fit gives about 0.043, which is too small to be resolved here.", "Spins at the conduction edge: the band's two branches lie within 1 meV of each other. Near the zone-boundary point k = (0, 0, 0.5) they have no splitting that is linear in k, or one with a coefficient under 0.05 eV Å. The fit gives about 0.017, which is too small to be resolved here."]}, "run_times": {"this_property": ["r²SCAN+SOC single point with band energies (45 atoms, 12 k-points, with a search for the band edges over many further k-points): 12 min on 16 vCPUs (AMD EPYC)."]}}